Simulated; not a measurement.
{"material": "amorphous Al₂Si₂O₇ on InGaAs₂", "family": "amorphous insulators on silicon, germanium and other cubic channels", "design": {"channel": "InGaAs2", "host": "Si", "guest": "Al", "share": 0.5, "nitrogen": 0}, "what": "one periodic stack of amorphous Al₂Si₂O₇ and InGaAs₂(001), with two interfaces", "formula": "Al30Ga24In24As40O117Si30", "method": "A stack is periodic, with two abrupt interfaces on InGaAs₂(001), and has no native oxide, interlayer, hydrogen or fixed charge. Both of the channel's faces end in Ga and In. The insulator has just enough extra anions to take the electrons of the faces' cut bonds. The channel is an unstrained, ordered cell of eight atoms, and not a random alloy. The insulator was melted and quenched between the faces by the learned potential PET-MAD, with every mass set to 25 u, under restraints that keep the channel whole, its back bonds free of anions, the anions apart and the film unpolarised. Then r²SCAN relaxed it for up to about eight steps at one k-point, with the channel's inner planes held, and lined up the two sides by the potentials at their atoms. The insulator's edges are medians over 6 cells of the glass alone, which PET-MAD quenched and r²SCAN relaxed. They are from PBE0 with 1/ε∞ of exact exchange, in one snapshot of PET-MAD's zero-point and 300 K vibrations. The channel's edges are HSE06's at r²SCAN's lattice, with the valence edge raised as spin–orbit coupling raises r²SCAN's. The code is our DFT code, but for the channel's lattice and spin–orbit shift and the glass's ε∞, which are VASP's.", "check_against_measurements": {"summary": "This method failed its check, against internal photoemission from one group on 12 channels and photoemission from seven groups on silicon. Between channels, a change in the insulator's conduction edge over the channel's valence edge was 0.68 eV off (root mean square), where 0.5 was allowed and predicting no change gives 0.70. A change of insulator was 0.69 eV off for electrons, against 0.64, and 0.87 for holes, against 0.92. Without silica, both were about twice as far off as predicting no change. Against internal photoemission, the conduction edges of insulators other than silica lay 0.5 eV too low on silicon, on average, and 0.5 eV too high on germanium. Barriers for holes were 0.7 eV too high on average, and Al₂O₃'s and HfO₂'s on silicon 0.9 to 2.3 eV too high. Nine of the alloy channels weren't compared, SiGe among them. The channel's gap, which the barrier for electrons subtracts, is unchecked, as are the density, the permittivity and the bonds.", "properties": {}}, "caveats": ["The potential feels no long-range field, and it sets where the ions near the interface end up, and so the interface's dipole. Melting eight pairs again in r²SCAN moved their mean barriers by up to 0.7 eV, and the standard errors leave that out.", "A stack has a gap if r²SCAN gives it over 0.3 eV at its one k-point. The others are averaged in, and the mean is unsound if they are the majority.", "By our own rule, a cell is partly crystallised if its cations' strongest Bragg peak is over half a perfect crystal's. Glassy ones have 0.15 to 0.4 of it, and some lie between.", "The hybrid's gaps of these glasses can miss those of real films by about 2 eV either way. Silica's is 9.9 eV against a measured 8.9 (Afanas'ev and Stesmans, 2000)."], "against_photoemission": "This very pair wasn't compared. In the check's Al₂O₃ on InGaAs₂, the insulator's conduction edge over the channel's valence edge is 0.27 eV below one group's measured value, and the barrier for holes is 1.33 eV above what follows from that group's gap of the insulator. This design may miss by another amount.", "this_stack": {"electron_barrier_ev": 4.702, "hole_barrier_ev": 3.333, "r2scan_gap_at_one_k_point_ev": 1.239}, "mean_of_all_stacks": {"electron_barrier_ev": 4.324, "hole_barrier_ev": 3.711, "percent_with_a_gap": 100.0}, "partly_crystallised": false, "strongest_bragg_peak_of_the_cations": 0.181, "mean_atom_of_the_channel_faces": {"bonds_to_insulator_anions": 2.062, "bonds_to_insulator_cations": 0.25, "bonds_along_the_face": 0.0, "share_with_under_four_bonds": 0.188}, "largest_force_left_ev_angstrom": 0.048, "quench_ps": 13.8, "structure_from_learned_potential": {"lattice_angstrom": [[11.782, 0.0, 0.0], [0.0, 11.782, 0.0], [0.0, 0.0, 34.508]], "sites_fractional": [["Ga", 0.0525, 0.0022, 0.433], ["In", 0.2114, 0.2349, 0.4219], ["Ga", 0.0335, 0.5655, 0.4279], ["In", 0.2774, 0.7857, 0.4297], ["Ga", 0.5186, 0.0091, 0.4184], ["In", 0.713, 0.2167, 0.4178], ["Ga", 0.5042, 0.5526, 0.4317], ["In", 0.7384, 0.7443, 0.4268], ["As", 0.1031, 0.3869, 0.3838], ["As", 0.3866, 0.1395, 0.3851], ["As", 0.1327, 0.8857, 0.3817], ["As", 0.3803, 0.6367, 0.3843], ["As", 0.6132, 0.395, 0.3887], ["As", 0.8984, 0.1224, 0.3907], ["As", 0.6288, 0.8773, 0.3782], ["As", 0.8877, 0.6361, 0.3827], ["Ga", 0.0002, 0.251, 0.3421], ["In", 0.2614, 0.0135, 0.3397], ["Ga", 0.0051, 0.7579, 0.3412], ["In", 0.2493, 0.4978, 0.3417], ["Ga", 0.5033, 0.2613, 0.3426], ["In", 0.7653, 0.0103, 0.3411], ["Ga", 0.5038, 0.7533, 0.3403], ["In", 0.7538, 0.5009, 0.3419], ["As", 0.1151, 0.125, 0.2987], ["As", 0.385, 0.375, 0.2987], ["As", 0.1151, 0.625, 0.2987], ["As", 0.385, 0.875, 0.2987], ["As", 0.6151, 0.125, 0.2987], ["As", 0.885, 0.375, 0.2987], ["As", 0.6151, 0.625, 0.2987], ["As", 0.885, 0.875, 0.2987], ["Ga", 0.0, 0.0, 0.2561], ["In", 0.25, 0.25, 0.2561], ["Ga", 0.0, 0.5, 0.2561], ["In", 0.25, 0.75, 0.2561], ["Ga", 0.5, 0.0, 0.2561], ["In", 0.75, 0.25, 0.2561], ["Ga", 0.5, 0.5, 0.2561], ["In", 0.75, 0.75, 0.2561], ["As", 0.1151, 0.375, 0.2134], ["As", 0.385, 0.125, 0.2134], ["As", 0.1151, 0.875, 0.2134], ["As", 0.385, 0.625, 0.2134], ["As", 0.6151, 0.375, 0.2134], ["As", 0.885, 0.125, 0.2134], ["As", 0.6151, 0.875, 0.2134], ["As", 0.885, 0.625, 0.2134], ["Ga", 0.0, 0.25, 0.1707], ["In", 0.25, 0.0, 0.1707], ["Ga", 0.0, 0.75, 0.1707], ["In", 0.25, 0.5, 0.1707], ["Ga", 0.5, 0.25, 0.1707], ["In", 0.75, 0.0, 0.1707], ["Ga", 0.5, 0.75, 0.1707], ["In", 0.75, 0.5, 0.1707], ["As", 0.1151, 0.125, 0.128], ["As", 0.385, 0.375, 0.128], ["As", 0.1151, 0.625, 0.128], ["As", 0.385, 0.875, 0.128], ["As", 0.6151, 0.125, 0.128], ["As", 0.885, 0.375, 0.128], ["As", 0.6151, 0.625, 0.128], ["As", 0.885, 0.875, 0.128], ["Ga", 0.0045, 0.9953, 0.0893], ["In", 0.2587, 0.2435, 0.0873], ["Ga", 0.004, 0.4998, 0.0864], ["In", 0.2555, 0.7388, 0.0835], ["Ga", 0.5035, 0.9966, 0.0858], ["In", 0.7437, 0.2582, 0.0861], ["Ga", 0.4972, 0.5012, 0.084], ["In", 0.7486, 0.753, 0.086], ["As", 0.1382, 0.383, 0.0461], ["As", 0.3895, 0.1186, 0.0425], ["As", 0.123, 0.8818, 0.0453], ["As", 0.3884, 0.62, 0.0356], ["As", 0.6128, 0.3796, 0.0407], ["As", 0.8866, 0.1221, 0.0521], ["As", 0.6295, 0.8896, 0.0424], ["As", 0.8782, 0.6183, 0.0425], ["Ga", 0.024, 0.2365, 0.0194], ["In", 0.2364, 0.0209, 0.9975], ["Ga", 0.968, 0.7829, 0.0164], ["In", 0.3019, 0.4415, 0.994], ["Ga", 0.5281, 0.2186, 0.9989], ["In", 0.7725, 0.0179, 0.9984], ["Ga", 0.5103, 0.7721, 0.9998], ["In", 0.6943, 0.5532, 0.0012], ["Al", 0.6134, 0.965, 0.634], ["O", 0.6094, 0.8724, 0.8675], ["O", 0.1547, 0.4601, 0.8756], ["O", 0.0826, 0.1394, 0.6378], ["Al", 0.3477, 0.9072, 0.8569], ["O", 0.0481, 0.5635, 0.6797], ["O", 0.1342, 0.485, 0.4613], ["O", 0.8357, 0.9225, 0.5239], ["O", 0.4454, 0.275, 0.8873], ["O", 0.1952, 0.7835, 0.802], ["O", 0.4052, 0.9552, 0.9001], ["O", 0.4071, 0.3809, 0.5357], ["Si", 0.7662, 0.5844, 0.6354], ["O", 0.8289, 0.7288, 0.8265], ["O", 0.2922, 0.7981, 0.5767], ["O", 0.5614, 0.5557, 0.5384], ["O", 0.09, 0.712, 0.441], ["Si", 0.6756, 0.6158, 0.555], ["Al", 0.1516, 0.8495, 0.5907], ["O", 0.3482, 0.5984, 0.5245], ["O", 0.3055, 0.317, 0.5997], ["Al", 0.0463, 0.2439, 0.6721], ["Al", 0.3464, 0.7323, 0.7099], ["Al", 0.1827, 0.836, 0.6721], ["O", 0.2187, 0.1558, 0.7668], ["O", 0.0853, 0.0709, 0.9068], ["O", 0.7289, 0.6449, 0.676], ["Si", 0.1975, 0.0719, 0.6467], ["Al", 0.7478, 0.6125, 0.8322], ["O", 0.2198, 0.2293, 0.5346], ["Al", 0.3289, 0.4658, 0.7952], ["O", 0.5346, 0.1937, 0.7355], ["Si", 0.7294, 0.1122, 0.673], ["Al", 0.1186, 0.2773, 0.759], ["Si", 0.0843, 0.7742, 0.4839], ["O", 0.3769, 0.7956, 0.7584], ["Al", 0.553, 0.7703, 0.8383], ["O", 0.8895, 0.8652, 0.9786], ["O", 0.632, 0.3296, 0.85], ["Si", 0.6734, 0.8715, 0.7623], ["O", 0.484, 0.9508, 0.6129], ["O", 0.1842, 0.4389, 0.9506], ["Si", 0.0789, 0.2279, 0.5333], ["O", 0.077, 0.664, 0.8588], ["Al", 0.1022, 0.8008, 0.8416], ["Si", 0.4663, 0.9655, 0.9417], ["Si", 0.7503, 0.8248, 0.5115], ["Si", 0.3717, 0.4845, 0.7071], ["O", 0.5997, 0.6275, 0.8427], ["O", 0.1952, 0.8923, 0.8723], ["O", 0.8648, 0.0935, 0.9467], ["O", 0.7074, 0.5609, 0.7854], ["O", 0.0003, 0.4922, 0.5307], ["Al", 0.4012, 0.2237, 0.931], ["O", 0.4609, 0.1017, 0.9535], ["O", 0.4549, 0.7975, 0.5136], ["O", 0.9477, 0.2841, 0.9738], ["O", 0.7859, 0.5601, 0.5358], ["Si", 0.1156, 0.5449, 0.8401], ["O", 0.2251, 0.1689, 0.8529], ["Al", 0.8872, 0.9425, 0.7215], ["O", 0.6732, 0.6034, 0.6014], ["Si", 0.1027, 0.4142, 0.9153], ["O", 0.986, 0.8816, 0.8276], ["O", 0.7877, 0.5184, 0.8714], ["Al", 0.3254, 0.7036, 0.8015], ["Si", 0.6721, 0.9444, 0.8994], ["O", 0.6007, 0.0472, 0.6854], ["O", 0.6132, 0.1032, 0.4438], ["O", 0.3973, 0.4103, 0.7487], ["O", 0.2401, 0.5203, 0.7132], ["O", 0.4272, 0.6094, 0.705], ["O", 0.423, 0.317, 0.9713], ["O", 0.1902, 0.7594, 0.7158], ["O", 0.7646, 0.4238, 0.7196], ["O", 0.6016, 0.931, 0.9406], ["O", 0.016, 0.109, 0.531], ["O", 0.1063, 0.7697, 0.6332], ["O", 0.2007, 0.4424, 0.5474], ["Si", 0.8942, 0.8304, 0.9316], ["Si", 0.1313, 0.9362, 0.9126], ["O", 0.2062, 0.9267, 0.9498], ["O", 0.0306, 0.9065, 0.478], ["Al", 0.3644, 0.8761, 0.6166], ["O", 0.442, 0.2388, 0.8098], ["O", 0.7888, 0.4976, 0.9541], ["O", 0.714, 0.2476, 0.6771], ["O", 0.6016, 0.3989, 0.7744], ["O", 0.4498, 0.4392, 0.8308], ["Si", 0.9466, 0.3555, 0.8144], ["O", 0.9223, 0.317, 0.6736], ["O", 0.0726, 0.4019, 0.7362], ["Si", 0.4461, 0.5053, 0.5188], ["O", 0.8224, 0.0641, 0.7032], ["O", 0.0396, 0.3012, 0.4936], ["Si", 0.5461, 0.0615, 0.7289], ["Al", 0.5503, 0.5347, 0.8035], ["O", 0.4193, 0.8838, 0.9766], ["Al", 0.8957, 0.6077, 0.5077], ["O", 0.8281, 0.3813, 0.7908], ["Si", 0.7332, 0.7807, 0.6821], ["O", 0.6689, 0.8371, 0.6464], ["O", 0.2306, 0.9645, 0.6163], ["O", 0.0787, 0.5304, 0.6027], ["O", 0.4693, 0.4746, 0.4733], ["Al", 0.8584, 0.5652, 0.914], ["O", 0.2202, 0.9445, 0.7563], ["O", 0.6062, 0.8026, 0.7936], ["O", 0.9249, 0.5069, 0.4668], ["O", 0.9704, 0.4597, 0.9213], ["O", 0.7959, 0.8918, 0.9085], ["Si", 0.1204, 0.4647, 0.6987], ["O", 0.2375, 0.3479, 0.7969], ["O", 0.8849, 0.6398, 0.6229], ["O", 0.0207, 0.2584, 0.7961], ["Al", 0.1147, 0.8246, 0.7564], ["Si", 0.7341, 0.4376, 0.7638], ["O", 0.017, 0.8634, 0.9142], ["O", 0.0774, 0.1824, 0.7175], ["O", 0.7665, 0.449, 0.6446], ["O", 0.1732, 0.9851, 0.6842], ["Si", 0.0776, 0.4458, 0.5679], ["O", 0.0599, 0.8888, 0.5571], ["O", 0.2631, 0.1811, 0.9288], ["O", 0.6682, 0.1655, 0.9778], ["O", 0.6856, 0.7536, 0.5449], ["O", 0.6049, 0.6758, 0.9753], ["Al", 0.9777, 0.9672, 0.5266], ["O", 0.8154, 0.8868, 0.7703], ["Al", 0.2953, 0.3063, 0.6487], ["O", 0.5706, 0.6917, 0.4519], ["O", 0.2325, 0.5701, 0.8148], ["Al", 0.0008, 0.1578, 0.946], ["O", 0.0124, 0.7012, 0.5132], ["O", 0.812, 0.7285, 0.4822], ["O", 0.0396, 0.3111, 0.57], ["O", 0.7233, 0.0651, 0.6295], ["O", 0.4244, 0.9997, 0.7348], ["O", 0.6816, 0.0801, 0.8937], ["O", 0.8869, 0.6966, 0.929], ["Si", 0.1741, 0.1775, 0.8946], ["Si", 0.2889, 0.3383, 0.5549], ["Al", 0.8653, 0.3742, 0.9479], ["O", 0.156, 0.3558, 0.668], ["Si", 0.5257, 0.8103, 0.4752], ["O", 0.3689, 0.9755, 0.8119], ["O", 0.7694, 0.3016, 0.9176], ["O", 0.3331, 0.8094, 0.6634], ["Si", 0.7955, 0.3594, 0.6781], ["Al", 0.7366, 0.1608, 0.9309], ["O", 0.1493, 0.1046, 0.4516], ["Si", 0.034, 0.4365, 0.4882], ["Al", 0.1406, 0.0544, 0.7332], ["O", 0.8955, 0.3148, 0.8555], ["Si", 0.3519, 0.9331, 0.7674], ["O", 0.8587, 0.8304, 0.691], ["O", 0.0117, 0.4796, 0.819], ["Si", 0.9057, 0.8074, 0.7989], ["O", 0.0926, 0.1293, 0.9861], ["O", 0.2968, 0.1583, 0.6576], ["O", 0.9912, 0.7455, 0.7696], ["O", 0.4006, 0.7707, 0.8419], ["Si", 0.4967, 0.3163, 0.8473], ["O", 0.3899, 0.394, 0.6737], ["O", 0.6582, 0.8092, 0.7214], ["O", 0.6319, 0.0028, 0.7598], ["O", 0.4442, 0.8865, 0.4455], ["Al", 0.0251, 0.6283, 0.6355], ["Al", 0.4931, 0.3018, 0.763], ["O", 0.4219, 0.5953, 0.7869], ["Al", 0.7633, 0.3604, 0.869], ["O", 0.0257, 0.9503, 0.7391], ["Al", 0.2828, 0.2095, 0.8085], ["Al", 0.3279, 0.7409, 0.5295], ["O", 0.2237, 0.7868, 0.4924], ["O", 0.6486, 0.8733, 0.482], ["O", 0.0774, 0.2725, 0.9097]]}, "structure_after_r2scan": {"lattice_angstrom": [[11.782, 0.0, 0.0], [0.0, 11.782, 0.0], [0.0, 0.0, 34.508]], "sites_fractional": [["Ga", 0.0432, 0.9973, 0.4322], ["In", 0.2062, 0.2346, 0.424], ["Ga", 0.0265, 0.5577, 0.4273], ["In", 0.2699, 0.7815, 0.4299], ["Ga", 0.5127, 0.0041, 0.4191], ["In", 0.7093, 0.2144, 0.4204], ["Ga", 0.4979, 0.5435, 0.4304], ["In", 0.7304, 0.7392, 0.4268], ["As", 0.0996, 0.3828, 0.3829], ["As", 0.3834, 0.14, 0.3867], ["As", 0.1287, 0.8818, 0.3815], ["As", 0.3756, 0.6353, 0.384], ["As", 0.6108, 0.3906, 0.3886], ["As", 0.8941, 0.1223, 0.391], ["As", 0.624, 0.8744, 0.3785], ["As", 0.8838, 0.6364, 0.3826], ["Ga", 0.9974, 0.2479, 0.3419], ["In", 0.2598, 0.0123, 0.341], ["Ga", 0.0037, 0.7561, 0.3412], ["In", 0.2475, 0.4959, 0.3421], ["Ga", 0.5012, 0.2581, 0.343], ["In", 0.7623, 0.0077, 0.3418], ["Ga", 0.5005, 0.7506, 0.3405], ["In", 0.7524, 0.4991, 0.3425], ["As", 0.1151, 0.125, 0.2987], ["As", 0.385, 0.375, 0.2987], ["As", 0.1151, 0.625, 0.2987], ["As", 0.385, 0.875, 0.2987], ["As", 0.6151, 0.125, 0.2987], ["As", 0.885, 0.375, 0.2987], ["As", 0.6151, 0.625, 0.2987], ["As", 0.885, 0.875, 0.2987], ["Ga", 0.0, 0.0, 0.2561], ["In", 0.25, 0.25, 0.2561], ["Ga", 0.0, 0.5, 0.2561], ["In", 0.25, 0.75, 0.2561], ["Ga", 0.5, 0.0, 0.2561], ["In", 0.75, 0.25, 0.2561], ["Ga", 0.5, 0.5, 0.2561], ["In", 0.75, 0.75, 0.2561], ["As", 0.1151, 0.375, 0.2134], ["As", 0.385, 0.125, 0.2134], ["As", 0.1151, 0.875, 0.2134], ["As", 0.385, 0.625, 0.2134], ["As", 0.6151, 0.375, 0.2134], ["As", 0.885, 0.125, 0.2134], ["As", 0.6151, 0.875, 0.2134], ["As", 0.885, 0.625, 0.2134], ["Ga", 0.0, 0.25, 0.1707], ["In", 0.25, 0.0, 0.1707], ["Ga", 0.0, 0.75, 0.1707], ["In", 0.25, 0.5, 0.1707], ["Ga", 0.5, 0.25, 0.1707], ["In", 0.75, 0.0, 0.1707], ["Ga", 0.5, 0.75, 0.1707], ["In", 0.75, 0.5, 0.1707], ["As", 0.1151, 0.125, 0.128], ["As", 0.385, 0.375, 0.128], ["As", 0.1151, 0.625, 0.128], ["As", 0.385, 0.875, 0.128], ["As", 0.6151, 0.125, 0.128], ["As", 0.885, 0.375, 0.128], ["As", 0.6151, 0.625, 0.128], ["As", 0.885, 0.875, 0.128], ["Ga", 0.0046, 0.9942, 0.0881], ["In", 0.2574, 0.2439, 0.0862], ["Ga", 0.003, 0.4993, 0.0859], ["In", 0.2516, 0.7421, 0.0821], ["Ga", 0.5018, 0.9966, 0.085], ["In", 0.7453, 0.2556, 0.086], ["Ga", 0.4949, 0.4998, 0.0834], ["In", 0.7479, 0.7533, 0.0852], ["As", 0.1283, 0.3759, 0.0437], ["As", 0.385, 0.1158, 0.041], ["As", 0.125, 0.8879, 0.0419], ["As", 0.3781, 0.6081, 0.0351], ["As", 0.6152, 0.379, 0.0405], ["As", 0.8773, 0.1128, 0.0503], ["As", 0.6183, 0.8806, 0.0407], ["As", 0.8788, 0.6169, 0.0415], ["Ga", 0.0133, 0.228, 0.0169], ["In", 0.2389, 0.0273, 0.989], ["Ga", 0.9684, 0.783, 0.0154], ["In", 0.2879, 0.4263, 0.9898], ["Ga", 0.5229, 0.2268, 0.0007], ["In", 0.7565, 0.0085, 0.9969], ["Ga", 0.4987, 0.7536, 0.9989], ["In", 0.6978, 0.5509, 0.9998], ["Al", 0.5956, 0.9372, 0.6333], ["O", 0.5984, 0.8429, 0.8668], ["O", 0.1345, 0.436, 0.8718], ["O", 0.0696, 0.1199, 0.6354], ["Al", 0.3246, 0.8792, 0.8536], ["O", 0.0282, 0.5407, 0.6787], ["O", 0.1241, 0.4743, 0.4612], ["O", 0.8235, 0.9084, 0.524], ["O", 0.435, 0.2425, 0.8851], ["O", 0.1724, 0.7602, 0.8013], ["O", 0.3886, 0.9224, 0.8961], ["O", 0.3919, 0.367, 0.5329], ["Si", 0.7453, 0.5631, 0.6351], ["O", 0.8033, 0.7061, 0.8237], ["O", 0.2733, 0.7736, 0.5762], ["O", 0.5488, 0.5405, 0.5353], ["O", 0.0828, 0.7039, 0.4397], ["Si", 0.6613, 0.599, 0.5541], ["Al", 0.1338, 0.8287, 0.59], ["O", 0.3343, 0.5841, 0.5212], ["O", 0.2988, 0.2872, 0.5972], ["Al", 0.0345, 0.2251, 0.6698], ["Al", 0.3147, 0.6869, 0.7073], ["Al", 0.1598, 0.8131, 0.6717], ["O", 0.2026, 0.1296, 0.7658], ["O", 0.0669, 0.0512, 0.9056], ["O", 0.7059, 0.6196, 0.6761], ["Si", 0.1813, 0.0487, 0.646], ["Al", 0.7249, 0.5886, 0.8294], ["O", 0.204, 0.2208, 0.5305], ["Al", 0.3078, 0.4391, 0.7941], ["O", 0.4976, 0.1662, 0.7307], ["Si", 0.7114, 0.0866, 0.67], ["Al", 0.111, 0.257, 0.7571], ["Si", 0.0735, 0.7652, 0.4828], ["O", 0.3482, 0.7605, 0.7557], ["Al", 0.5323, 0.7482, 0.8369], ["O", 0.8771, 0.8494, 0.9777], ["O", 0.6167, 0.3054, 0.846], ["Si", 0.6518, 0.8543, 0.7612], ["O", 0.4663, 0.9163, 0.6129], ["O", 0.1661, 0.4205, 0.9472], ["Si", 0.0634, 0.2164, 0.5304], ["O", 0.0528, 0.6387, 0.8565], ["Al", 0.0785, 0.7771, 0.8406], ["Si", 0.4441, 0.9347, 0.9384], ["Si", 0.7364, 0.8115, 0.5123], ["Si", 0.3652, 0.4616, 0.7036], ["O", 0.5776, 0.6044, 0.8398], ["O", 0.1738, 0.8691, 0.8704], ["O", 0.8445, 0.08, 0.9455], ["O", 0.6822, 0.5326, 0.7833], ["O", 0.9905, 0.4812, 0.5296], ["Al", 0.3877, 0.1981, 0.9296], ["O", 0.4201, 0.0663, 0.9522], ["O", 0.4401, 0.7829, 0.5118], ["O", 0.9305, 0.2705, 0.9718], ["O", 0.774, 0.547, 0.5351], ["Si", 0.0919, 0.521, 0.8368], ["O", 0.2087, 0.1397, 0.8521], ["Al", 0.8676, 0.9182, 0.7208], ["O", 0.6537, 0.5809, 0.6003], ["Si", 0.0835, 0.3944, 0.9122], ["O", 0.9617, 0.8588, 0.8278], ["O", 0.7695, 0.4956, 0.8681], ["Al", 0.3017, 0.6767, 0.7997], ["Si", 0.6549, 0.9232, 0.8979], ["O", 0.5822, 0.0226, 0.6829], ["O", 0.6119, 0.0949, 0.4435], ["O", 0.3688, 0.3851, 0.7456], ["O", 0.2364, 0.5196, 0.7008], ["O", 0.4264, 0.5836, 0.7045], ["O", 0.4119, 0.2989, 0.9681], ["O", 0.1609, 0.7341, 0.7145], ["O", 0.7444, 0.3986, 0.717], ["O", 0.5818, 0.9134, 0.9384], ["O", 0.0016, 0.0971, 0.5271], ["O", 0.0826, 0.7507, 0.6319], ["O", 0.1905, 0.4301, 0.5512], ["Si", 0.8771, 0.8116, 0.9311], ["Si", 0.1137, 0.9162, 0.9109], ["O", 0.1921, 0.9135, 0.9475], ["O", 0.0188, 0.8971, 0.4764], ["Al", 0.345, 0.8448, 0.6174], ["O", 0.4256, 0.2104, 0.8074], ["O", 0.7703, 0.4802, 0.9509], ["O", 0.7005, 0.2228, 0.6737], ["O", 0.5774, 0.3705, 0.7698], ["O", 0.4313, 0.4103, 0.8289], ["Si", 0.9259, 0.3313, 0.8103], ["O", 0.9093, 0.297, 0.673], ["O", 0.0918, 0.3887, 0.7347], ["Si", 0.4322, 0.4909, 0.5161], ["O", 0.8043, 0.0364, 0.6997], ["O", 0.0233, 0.2909, 0.491], ["Si", 0.523, 0.0352, 0.7259], ["Al", 0.5278, 0.5095, 0.8015], ["O", 0.4015, 0.8509, 0.9731], ["Al", 0.8833, 0.5968, 0.5071], ["O", 0.8047, 0.3552, 0.788], ["Si", 0.7167, 0.7558, 0.6822], ["O", 0.6596, 0.8133, 0.6454], ["O", 0.2149, 0.9396, 0.6163], ["O", 0.054, 0.515, 0.6023], ["O", 0.4555, 0.4612, 0.4704], ["Al", 0.84, 0.547, 0.9104], ["O", 0.2008, 0.919, 0.7537], ["O", 0.5792, 0.7883, 0.792], ["O", 0.9141, 0.4989, 0.4655], ["O", 0.9518, 0.4413, 0.9179], ["O", 0.781, 0.8786, 0.9087], ["Si", 0.1148, 0.449, 0.6943], ["O", 0.2217, 0.3185, 0.7975], ["O", 0.8617, 0.6241, 0.6233], ["O", 0.0002, 0.2386, 0.7898], ["Al", 0.0927, 0.8026, 0.7555], ["Si", 0.7099, 0.4105, 0.761], ["O", 0.0016, 0.8407, 0.9138], ["O", 0.0679, 0.1647, 0.715], ["O", 0.752, 0.4265, 0.6425], ["O", 0.1521, 0.9631, 0.6831], ["Si", 0.0626, 0.4315, 0.5675], ["O", 0.0498, 0.8761, 0.5551], ["O", 0.2444, 0.1709, 0.9274], ["O", 0.643, 0.1532, 0.9739], ["O", 0.6707, 0.738, 0.5449], ["O", 0.5998, 0.6657, 0.974], ["Al", 0.9653, 0.9541, 0.5256], ["O", 0.7936, 0.8681, 0.7697], ["Al", 0.2851, 0.2805, 0.6464], ["O", 0.5616, 0.6835, 0.4505], ["O", 0.2077, 0.5446, 0.8109], ["Al", 0.9819, 0.1421, 0.9447], ["O", 0.0003, 0.6901, 0.511], ["O", 0.798, 0.7165, 0.4824], ["O", 0.0238, 0.2969, 0.5676], ["O", 0.7021, 0.0401, 0.6265], ["O", 0.4082, 0.9611, 0.7311], ["O", 0.6624, 0.0592, 0.891], ["O", 0.8638, 0.6785, 0.9266], ["Si", 0.1554, 0.1575, 0.8932], ["Si", 0.2765, 0.3224, 0.5537], ["Al", 0.8462, 0.3566, 0.9449], ["O", 0.145, 0.3379, 0.664], ["Si", 0.5148, 0.7997, 0.4746], ["O", 0.3503, 0.945, 0.8084], ["O", 0.7527, 0.2826, 0.9141], ["O", 0.307, 0.7743, 0.6624], ["Si", 0.7803, 0.3358, 0.6759], ["Al", 0.7154, 0.1432, 0.9278], ["O", 0.147, 0.0951, 0.4489], ["Si", 0.0209, 0.427, 0.487], ["Al", 0.1215, 0.0324, 0.7322], ["O", 0.8789, 0.2899, 0.8518], ["Si", 0.3321, 0.8995, 0.7641], ["O", 0.8436, 0.8005, 0.6922], ["O", 0.9894, 0.4562, 0.8149], ["Si", 0.8824, 0.7873, 0.7981], ["O", 0.0796, 0.1197, 0.9836], ["O", 0.282, 0.1338, 0.6571], ["O", 0.9684, 0.726, 0.7689], ["O", 0.3791, 0.7428, 0.84], ["Si", 0.4817, 0.2876, 0.8447], ["O", 0.3812, 0.3674, 0.6712], ["O", 0.6402, 0.7905, 0.7205], ["O", 0.613, 0.9866, 0.7574], ["O", 0.4369, 0.8788, 0.4446], ["Al", 0.0018, 0.6118, 0.6355], ["Al", 0.4669, 0.2753, 0.7595], ["O", 0.3982, 0.5667, 0.7856], ["Al", 0.7474, 0.3379, 0.8653], ["O", 0.0048, 0.9316, 0.739], ["Al", 0.2671, 0.1796, 0.8077], ["Al", 0.3139, 0.7259, 0.5286], ["O", 0.2124, 0.7778, 0.4918], ["O", 0.6366, 0.8628, 0.4827], ["O", 0.0573, 0.2528, 0.907]]}, "definitions": "The barrier for holes is the channel's valence edge less the insulator's, and that for electrons is the insulator's conduction edge less the channel's. By our own rule, the glass's valence edge passes over one filled level for every 20 anions, which in oxides usually puts it 0.2 to 0.7 eV under the highest, and with nitrogen can put it further. Its conduction edge passes over up to as many empty levels that are spread over fewer than ten atoms.", "run_times": ["r²SCAN and HSE06 on the channel's crystal in our DFT code (8 atoms): 279 s on 16 vCPUs (AMD EPYC).", "melt, quench and vibrations of the glass with PET-MAD, 6 runs (121 atoms): 1,973 to 2,787 s each on 4 vCPUs (AMD EPYC).", "r²SCAN relaxation of the glass in our DFT code, 6 runs (121 atoms): 88 to 274 s each on 16 vCPUs (AMD EPYC).", "levels of the glass in our DFT code, once with HSE06 and twice with dielectric-dependent PBE0, 6 runs (121 atoms): 221 to 248 s each on 16 vCPUs (AMD EPYC).", "melt and quench of the insulator on the channel with PET-MAD, 10 runs (265 atoms): 901 to 1,931 s each on 16 vCPUs (AMD EPYC, Intel Xeon).", "r²SCAN relaxation of the stack in our DFT code, 10 runs (265 atoms): 220 to 509 s each on 16 vCPUs (AMD EPYC, Intel Xeon)."]}